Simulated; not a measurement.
{"formula": "Fr2AmTe3O12", "space_group": "R-3m", "property": "orbital make-up of the electronic states", "method": {"name": "r²SCAN, with Löwdin's projections of the states", "program": "our DFT code", "known_error": "In our tests on 61 crystals, our DFT code and VASP agreed within 0.05 eV on a centre and 1 point on a share nine times in ten, but another choice of orbitals often changes a share by 10 to 60% of itself, and typically moves a centre by 0.1 eV, or by 0.3 for an early metal's d and 0.7 for a metal's p."}, "notes": ["Our DFT code projects the states on free atoms' orbitals, made orthogonal by Löwdin's method, and our own script averages over energy, so counts and shares are approximate.", "A shell's centre is the mean energy of the middle 80% of its filled states, over all its element's atoms, and its marks are the means around their 10% and 90% points. Its count includes its share of the bonds, so a formally empty shell has one too.", "What a shell has below the lowest energy that is counted, as in the 2s bands of N, O and F, is left out, so its count can be short.", "Energies are from the valence-band top, and states are counted down to −12 eV, or −17 for Te 5s. A shell may have gaps between its marks, so its centre is a mean and needn't be a level. Weight in a distant band can pull a mark far out, and the centre too.", "In reality the 5f states of Am are much changed by spin–orbit coupling and by correlation, which are left out, so their figures are only a rough guide.", "The shares of the highest filled and the lowest empty state are means over any states that are degenerate with them. Those within 0.3 eV can differ, since a flatter band nearby can outweigh that state.", "The rest of the states lies in shells that aren't named, such as most elements' outer s, or in no orbital, as between the atoms. Most metals' empty p shells aren't projected on, so their neighbours' counts and shares take in part of that weight.", "The d shell of Am is wide enough to take in part of the neighbours' states, so its weight in the filled states can be too high.", "These states are calculated without spin–orbit coupling, which would split Te 5p.", "The remaining notes are on the crystal's structure and ground state.", "Nearly all the compounds of Am and Fr from which the hull is built are copies of like elements' compounds, so a missing competing phase is likelier than usual.", "A partly filled 5f shell has several states in r²SCAN, and a calculation can end in one that is up to 0.1 eV per atom above the lowest, with another gap and another ranking of the magnetic orders. In our tests against measurement, r²SCAN bound trivalent americium too weakly, by about 0.8 eV for each Am atom, and tetravalent by 0.4. So it can make americium divalent where it really isn't.", "The ground state's moments on americium are the spins alone, without the orbital moments that spin–orbit coupling brings. In trivalent americium, the usual kind, the orbital moment cancels the spin, so americium may really have no moment.", "r²SCAN puts the filled 5f levels of americium too high and the empty ones too low, so the real gap may be much wider than r²SCAN's, as it was by 1.5 to 2 eV in our tests of three dioxides.", "With spin–orbit coupling a gap in r²SCAN is usually too narrow, so it needn't be nearer the real one than the gap without.", "r²SCAN can choose the wrong magnetic order, or give one to a crystal that really has none."], "caution": "The crystal's structure or ground state is in some doubt; see the notes after the results.", "values": {"filled_shells": {"Am 6d": {"electrons_per_atom": 1.4, "centre_eV": -3.96, "lower_mark_eV": -6.8, "upper_mark_eV": -1.9}, "Am 5f": {"electrons_per_atom": 5.9, "centre_eV": -1.04, "lower_mark_eV": -3.0, "upper_mark_eV": -0.1}, "Te 5s": {"electrons_per_atom": 0.7, "centre_eV": -10.45, "lower_mark_eV": -12.0, "upper_mark_eV": -6.4}, "Te 5p": {"electrons_per_atom": 1.3, "centre_eV": -6.4, "lower_mark_eV": -9.1, "upper_mark_eV": -4.0}, "O 2p": {"electrons_per_atom": 5.0, "centre_eV": -3.07, "lower_mark_eV": -6.8, "upper_mark_eV": -1.4}}, "shares_within_0.3_eV_of_the_valence_band_top_percent": {"Am 5f": 79, "O 2p": 17, "Te 5s": 1, "the rest": 3}, "shares_within_0.3_eV_of_the_conduction_band_bottom_percent": {"Am 5f": 69, "O 2p": 23, "Te 5s": 2, "Te 5p": 1, "the rest": 5}, "shares_of_the_highest_filled_state_percent": {"Am 5f": 82, "O 2p": 13, "the rest": 4}, "shares_of_the_lowest_empty_state_percent": {"Am 5f": 68, "O 2p": 21, "Te 5s": 3, "Te 5p": 2, "the rest": 6}}, "structure": {"cell": {"a": 7.289, "c": 19.225}, "sites": [["Fr", "6c", 0, 0, 0.3779], ["Am", "3a", 0, 0, 0], ["Te", "9d", 0.5, 0, 0.5], ["O", "18h", 0.1304, 0.8696, 0.1851], ["O", "18h", 0.1361, 0.8639, 0.9292]], "relaxed_in": "r²SCAN", "starting_structure": "a guess, made by putting other elements into another crystal's structure, with its cell estimated from like compounds, by learned potentials and a fit to DFT's volumes"}, "ground_state": {"method": "r²SCAN", "program": "our DFT code", "energy_above_hull_meV_per_atom": 0, "magnetic_order": "antiferromagnetic"}, "notes_on_the_results": {"notes": ["The remaining notes are on the crystal's structure and ground state.", "The ground state's band edges weren't searched for again with spin–orbit coupling, so its gap with that may be too wide."]}, "run_times": {"this_property": ["Our DFT code, r²SCAN single point with density of states (36 atoms, 48 k-points, 384-point k-mesh for the density of states, spin-polarised): 10 min on 16 vCPUs (Intel Xeon)."]}}